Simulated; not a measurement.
{"formula": "LaOBr", "space_group": "P4/nmm", "property": "relaxed structure and ground state", "method": {"name": "optB86b-vdW", "program": "VASP 6.6.1", "in_general": "The crystal is relaxed with density functional theory in VASP, a plane-wave PAW code, using optB86b-vdW, a nonlocal van der Waals functional, with spin. DFT starts from a learned potential's guess (PET-MAD or PET-OMat) where that lies near the starting structure, and from the starting structure too where the guess goes far. A few collinear magnetic orders are tried wherever a moment survives, and the relaxation keeps the starting symmetry unless such an order lowers it. All this is at 0 K, for perfectly ordered crystals, without zero-point energy, spin–orbit coupling or a Hubbard U. VASP gives the energies, forces and stresses, and our own optimiser moves the atoms and the cell, with the stress corrected for the finite cutoff."}, "structure": {"origin_choice": 2, "cell": {"a": 4.138, "c": 7.406}, "sites": [["La", "2c", 0.25, 0.25, 0.1618], ["O", "2a", 0.75, 0.25, 0], ["Br", "2c", 0.25, 0.25, 0.6367]], "relaxed_in": "optB86b-vdW", "starting_structure": "a measured one from the Crystallography Open Database", "before_relaxation": {"space_group": "P4/nmm", "origin_choice": 2, "cell": {"a": 4.159, "c": 7.392}, "sites": [["La", "2c", 0.25, 0.25, 0.1622], ["O", "2a", 0.75, 0.25, 0], ["Br", "2c", 0.25, 0.25, 0.6349]]}}, "values": {"volume_Å3_per_atom": 21.14, "density_g_per_cm3": 6.15, "formation_energy_eV_per_atom": -3.144, "band_gap_eV": 3.63, "least_direct_gap_eV": 3.63, "magnetic_order": "none"}, "measured": ["Measured at an unlisted temperature: a = 4.159 Å and c = 7.392 Å (Haeuseler and Jung, Materials Research Bulletin 21, 1291, 1986; COD 1530049). The relaxed volume is 0.8% smaller. In the measured cell, the relaxed fractional coordinates put every atom within 0.02 Å of its measured place."], "notes_on_the_results": {"notes": ["Relaxed LaOBr: space group P4/nmm, 6 atoms in the primitive cell, 21.14 Å³ per atom, 6.15 g/cm³", "Neighbours: La has 4 O at 2.39 Å and 5 Br (4 at 3.28 and 1 at 3.52 Å) [1 more Br at 3.89 Å]. O has 4 La at 2.39 Å. Br has 5 La (4 at 3.28 and 1 at 3.52 Å). The shortest La–La distance is 3.78 Å.", "Formation energy: −3.144 eV per atom, from double hcp La (space group P6_3/mmc), O₂ molecules and solid Br₂ (space group Cmce).", "Magnetism: no moments survive from a start with parallel spins.", "Band gap (optB86b-vdW): 3.63 eV, direct, at Γ."]}, "run_times": {"this_calculation": ["VASP, optB86b-vdW single point, 2 runs (6 atoms): 48 s (150 k-points) and 93 s (75 k-points, spin-polarised, light settings) on 16 vCPUs.", "The learned potential PET-OMat, finite-difference Hessian to precondition DFT's relaxation (6 atoms): 8 s on 4 vCPUs (Intel Xeon).", "VASP, optB86b-vdW relaxation (6 atoms, 75 k-points, 5 steps): 1.9 min on 16 vCPUs (AMD EPYC).", "VASP, optB86b-vdW single point with band energies (6 atoms, 64 k-points, bands at 69 k-points): 53 s on 16 vCPUs (AMD EPYC).", "Together these used 82 vCPU-minutes."]}}